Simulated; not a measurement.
{"formula": "K2NaCo(CN)6", "space_group": "P2_1/c", "property": "effective masses", "method": {"name": "r²SCAN without spin–orbit coupling or phonons, as the bare bands' conductivity masses, averaged over each edge's carriers at 300 K", "program": "The DFT code and BoltzTraP2 26.3.1"}, "notes": ["A carrier's mass is the harmonic mean over directions.", "The distance to the next band is the least at one k-point, among the states within 0.1 eV of the edge.", "A density-of-states mass gives the effective density of states at 300 K, and can lie under the conductivity mass where a band isn't parabolic.", "Coordinates of k are in the reciprocal axes of the conventional cell.", "The remaining notes are on the crystal's structure and ground state.", "The gap in r²SCAN is typically 20 to 30% too narrow, by our tests.", "r²SCAN puts the magnetic metals Cr, Fe and Co too low in energy beside many of their compounds, so this crystal's energy above the hull may be too high."], "caution": "Some of these results are doubtful; see the notes after them.", "structure": {"cell": {"a": 6.997, "b": 7.516, "c": 12.257, "beta": 123.5}, "sites": [["K", "4e", 0.2159, 0.0819, 0.7454], ["Na", "2a", 0, 0, 0], ["Co", "2d", 0.5, 0, 0.5], ["C", "4e", 0.2429, 0.1314, 0.4616], ["C", "4e", 0.324, 0.7084, 0.9511], ["C", "4e", 0.4161, 0.0282, 0.3273], ["N", "4e", 0.0803, 0.2115, 0.4351], ["N", "4e", 0.2094, 0.6653, 0.4193], ["N", "4e", 0.3616, 0.0488, 0.2198]], "relaxed_in": "r²SCAN", "starting_structure": "a measured one from the Crystallography Open Database"}, "values": {"electron_mass_mₑ": 33, "electron_masses_by_direction_mₑ": {"at 11° from the normal to the bc plane": 24, "along b": 38, "at 11° from c": 44}, "electron_density_of_states_mass_mₑ": 22, "effective_density_of_conduction_states_at_300_K_per_cm3": 2.6e+21, "conduction_bottom_at": "zone-boundary point k = (0.5, 0.5, −0.5)", "distance_to_the_next_conduction_band_eV": 0.0, "hole_mass_mₑ": 12, "hole_masses_by_direction_mₑ": {"at 2° from the normal to the ab plane": 9.7, "across that direction": 14}, "hole_density_of_states_mass_mₑ": 11, "effective_density_of_valence_states_at_300_K_per_cm3": 9.1e+20, "valence_top_at": "Γ", "distance_to_the_next_valence_band_eV": 0.0}, "ground_state": {"method": "r²SCAN", "program": "dft", "energy_above_hull_meV_per_atom": 61, "magnetic_order": "none"}, "notes_on_the_results": {"notes": ["The conduction band comes within 0.02 eV of its bottom at Γ too.", "Two bands meet at the conduction bottom."], "on_the_method": {"known_error": "We have no test on bands as narrow as its electrons' and holes', whose masses depend strongly on the functional, and whose real carriers often hop as small polarons."}}, "run_times": {"this_property": ["r²SCAN single point with band energies, 5 runs (32 atoms, 24 k-points): from 14 s (bands at 33 k-points) to 56 s (bands at 320 k-points) on 16 vCPUs (AMD EPYC), summing to 2.9 min.", "BoltzTraP2, band interpolation and Boltzmann transport (32 atoms, 10 bands, 226 irreducible k-points): 5 s on 4 vCPUs (AMD EPYC).", "Together these used 46 vCPU-minutes."]}}